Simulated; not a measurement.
{"series": "The ions of Rh(acac)(CO)ₙ, in the gas", "what_changes": "the number of CO ligands, n", "about": "These values are gathered from the members' own records, and the series may have further members that aren't given here. A pair of members is compared in the methods that have both. The methods disagree on it if two put it in opposite orders, each by more than any stated margin, and it's otherwise too close to tell if one is within that margin. Signs are counted likewise. A percentage is null where the mean size is within the margin. Agreement between methods doesn't show that they're right.", "quantities": [{"quantity": "the vertical ionisation energy, in eV", "methods_and_checks": ["Single points in PySCF, in a triple-zeta basis with diffuse functions (quadruple zeta for CCSD(T)), on ωB97X-D3(BJ) structures, with a shared spin–orbit shift and, unless the value is vertical, zero-point energy. A member may never have been made. The check that follows covers only the members that are marked as within it. On 24 measured vertical ionisation energies of transition metals' compounds (d⁰ and d¹⁰ halides and oxides, metallocenes and two carbonyls), ωB97M-V is off by a mean of 0.22 eV (2.3%), which passes the limit of 5% that was set beforehand, as do its trends."], "members": [{"member": "Rh(acac)", "note": "The methods disagree on the spin of Rh(acac): the triplet is lower in B2GP-PLYP-D3(BJ), by up to 0.03 eV. The relaxed Rh(acac) is taken as the singlet in every method. In ωB97M-V, Rh(acac) is a mixture of spins (⟨S²⟩ is 0.41, against 0.00 for a pure singlet), and no energy is corrected for that.", "ωB97M-V": 7.12, "PBE0-D3(BJ)": 6.96, "r²SCAN-D4": 6.82, "B2GP-PLYP-D3(BJ)": 7.02, "CCSD(T)": 7.06}, {"member": "Rh(acac)(CO)", "ωB97M-V": 7.68, "PBE0-D3(BJ)": 7.58, "r²SCAN-D4": 7.53, "B2GP-PLYP-D3(BJ)": 7.82}], "agreement": {"margin": 0.05, "all methods": {"on_each_member's_sign": {"agree": 2, "disagree": 0}, "on_each_pair's_order": {"agree": 1, "disagree": 0}}, "PBE0-D3(BJ) against ωB97M-V": {"on_each_member's_sign": {"agree": 2, "disagree": 0}, "on_each_pair's_order": {"agree": 1, "disagree": 0}, "mean_difference": -0.13, "mean_absolute_difference_as_percent_of_the_mean_size": 1.8, "mean_absolute_difference_in_changes_between_members_as_percent_of_their_mean_size": 10.7}, "r²SCAN-D4 against ωB97M-V": {"on_each_member's_sign": {"agree": 2, "disagree": 0}, "on_each_pair's_order": {"agree": 1, "disagree": 0}, "mean_difference": -0.225, "mean_absolute_difference_as_percent_of_the_mean_size": 3.0, "mean_absolute_difference_in_changes_between_members_as_percent_of_their_mean_size": 26.8}, "B2GP-PLYP-D3(BJ) against ωB97M-V": {"on_each_member's_sign": {"agree": 2, "disagree": 0}, "on_each_pair's_order": {"agree": 1, "disagree": 0}, "mean_difference": 0.02, "mean_absolute_difference_as_percent_of_the_mean_size": 1.6, "mean_absolute_difference_in_changes_between_members_as_percent_of_their_mean_size": 42.9}}}, {"quantity": "the adiabatic ionisation energy, in eV", "methods_and_checks": ["Single points in PySCF, in a triple-zeta basis with diffuse functions (quadruple zeta for CCSD(T)), on ωB97X-D3(BJ) structures, with a shared spin–orbit shift and, unless the value is vertical, zero-point energy. A member may never have been made. Each ion has the lowest form that any start reached. Other isomers weren't searched for, and may lie lower. The check that follows covers only the members that are marked as within it. On 23 measured adiabatic ionisation energies of transition metals' compounds (small oxides, carbonyls, Cp compounds and three monofluorides), ωB97M-V is off by a mean of 0.22 eV (2.9%), which passes the limit of 5% that was set beforehand, as do its trends."], "members": [{"member": "Rh(acac)", "note": "The methods disagree on the spin of Rh(acac): the triplet is lower in B2GP-PLYP-D3(BJ), by up to 0.03 eV. The relaxed Rh(acac) is taken as the singlet in every method. In ωB97M-V, Rh(acac) is a mixture of spins (⟨S²⟩ is 0.41, against 0.00 for a pure singlet), and no energy is corrected for that.", "ωB97M-V": 6.99, "PBE0-D3(BJ)": 6.83, "r²SCAN-D4": 6.71, "B2GP-PLYP-D3(BJ)": 6.88, "CCSD(T)": 6.93}, {"member": "Rh(acac)(CO)", "ωB97M-V": 7.45, "PBE0-D3(BJ)": 7.45, "r²SCAN-D4": 7.48, "B2GP-PLYP-D3(BJ)": 7.68}], "agreement": {"margin": 0.05, "all methods": {"on_each_member's_sign": {"agree": 2, "disagree": 0}, "on_each_pair's_order": {"agree": 1, "disagree": 0}}, "PBE0-D3(BJ) against ωB97M-V": {"on_each_member's_sign": {"agree": 2, "disagree": 0}, "on_each_pair's_order": {"agree": 1, "disagree": 0}, "mean_difference": -0.08, "mean_absolute_difference_as_percent_of_the_mean_size": 1.1, "mean_absolute_difference_in_changes_between_members_as_percent_of_their_mean_size": 34.8}, "r²SCAN-D4 against ωB97M-V": {"on_each_member's_sign": {"agree": 2, "disagree": 0}, "on_each_pair's_order": {"agree": 1, "disagree": 0}, "mean_difference": -0.125, "mean_absolute_difference_as_percent_of_the_mean_size": 2.1, "mean_absolute_difference_in_changes_between_members_as_percent_of_their_mean_size": 67.4}, "B2GP-PLYP-D3(BJ) against ωB97M-V": {"on_each_member's_sign": {"agree": 2, "disagree": 0}, "on_each_pair's_order": {"agree": 1, "disagree": 0}, "mean_difference": 0.06, "mean_absolute_difference_as_percent_of_the_mean_size": 2.4, "mean_absolute_difference_in_changes_between_members_as_percent_of_their_mean_size": 73.9}}}, {"quantity": "the adiabatic electron affinity, in eV", "methods_and_checks": ["Single points in PySCF, in a triple-zeta basis with diffuse functions (quadruple zeta for CCSD(T)), on ωB97X-D3(BJ) structures, with a shared spin–orbit shift and, unless the value is vertical, zero-point energy. A member may never have been made. Each ion has the lowest form that any start reached. Other isomers weren't searched for, and may lie lower. The check that follows covers only the members that are marked as within it. On 36 measured adiabatic electron affinities of transition metals' compounds (mostly oxides and carbonyls, with only two halides), ωB97M-V is off by a mean of 0.20 eV (9.8%), which passes the limit of 12% that was set beforehand, as do its trends."], "members": [{"member": "Rh(acac)", "note": "The methods disagree on the spin of Rh(acac): the triplet is lower in B2GP-PLYP-D3(BJ), by up to 0.03 eV. The relaxed Rh(acac) is taken as the singlet in every method. The methods disagree on the spin of Rh(acac)⁻: the quartet is lower in B2GP-PLYP-D3(BJ), by up to 0.12 eV. The relaxed Rh(acac)⁻ is taken as the doublet in every method. Its own record has more doubts.", "ωB97M-V": 0.54, "PBE0-D3(BJ)": 0.63, "r²SCAN-D4": 0.76}, {"member": "Rh(acac)(CO)", "ωB97M-V": 1.44, "PBE0-D3(BJ)": 1.5, "r²SCAN-D4": 1.6, "B2GP-PLYP-D3(BJ)": 1.78}]}, {"quantity": "the peak of the total cross section for ionisation by electrons, in Å²", "methods_and_checks": ["The binary-encounter-Bethe (BEB) model, on PySCF's Hartree–Fock orbitals with its threshold moved to DFT's ionisation energy, or on G₀W₀'s levels from ωB97X-D3(BJ). Both have core potentials beyond Ne. On 1 measured peak cross section of a transition metal's compound, BEB on Hartree–Fock's levels is off by 0.30 Å² (2.0%), but that is too few to judge."], "members": [{"member": "Rh(acac)", "note": "The methods disagree on the spin of Rh(acac): the triplet is lower in B2GP-PLYP-D3(BJ), by up to 0.03 eV. The relaxed Rh(acac) is taken as the singlet in every method. In ωB97M-V, Rh(acac) is a mixture of spins (⟨S²⟩ is 0.41, against 0.00 for a pure singlet), and no energy is corrected for that.", "BEB on Hartree–Fock's levels": 20.6, "BEB on G₀W₀'s levels": 24.6}, {"member": "Rh(acac)(CO)", "BEB on Hartree–Fock's levels": 22.0, "BEB on G₀W₀'s levels": 26.2}], "agreement": {"BEB on G₀W₀'s levels against BEB on Hartree–Fock's levels": {"on_each_member's_sign": {"agree": 2, "disagree": 0}, "on_each_pair's_order": {"agree": 1, "disagree": 0}, "mean_difference": 4.1, "mean_absolute_difference_as_percent_of_the_mean_size": 19.2, "mean_absolute_difference_in_changes_between_members_as_percent_of_their_mean_size": 14.3}}}, {"quantity": "the mean static electronic polarisability, in Å³", "methods_and_checks": ["ωB97M-V without its VV10 term, in PySCF, with all electrons in x2c-TZVPPall and diffuse functions. The polarisability is the electronic part alone, from the dipole in small static fields. The check that follows covers only the members that are marked as within it. On 16 measured polarisabilities (of hydrides, halides, three metallocenes and OsO4), ωB97M-V is off by a mean of 0.31 Å³ (3.6%), which passes the limit of 6% that was set beforehand, as do its trends."], "members": [{"member": "Rh(acac)", "note": "The methods disagree on the spin of Rh(acac): the triplet is lower in B2GP-PLYP-D3(BJ), by up to 0.03 eV. The relaxed Rh(acac) is taken as the singlet in every method. In ωB97M-V, Rh(acac) is a mixture of spins (⟨S²⟩ is 0.41, against 0.00 for a pure singlet), and no energy is corrected for that.", "ωB97M-V": 15.6}, {"member": "Rh(acac)(CO)", "ωB97M-V": 18.2}]}]}